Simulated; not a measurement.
{"formula": "CrSnSe2", "space_group": "R-3m", "property": "relaxed structure and formation energy", "method": {"name": "r²SCAN", "program": "dft", "known_error": "On magnetic metals in our tests, it missed measured formation enthalpies by 0.08 eV per atom and volumes by 2% on average. Its competing phases and elements may have used any of our builds. Put on one zero, their energies agreed within 0.13 meV per atom in nine of ten, but about one magnetic run in fifty ended in another state."}, "notes": ["A learned potential took the relaxation's first steps, and DFT finished it. No distortion of lower symmetry was looked for, except any that an order of spins or orbitals brings, so the crystal may be unstable against one.", "The values with spin–orbit coupling rest on a further run, with no atom moved and the spins started along c. All the others leave it out.", "The hull is built from a list of measured and predicted phases of these elements, in the same method. Most of those were relaxed by a learned potential and then loosely by DFT, which in a few left the potential's cell as it was.", "In our tests the cohesive energies of 22 transition metals missed by 0.4 eV per atom on average, and a compound carries its elements' errors in proportion.", "The states at the Fermi level are averaged over about 0.1 eV.", "The formation energy is relative to antiferromagnetic bcc Cr, grey Sn and trigonal Se.", "Our list of phases has no other structure of this formula, so none was compared.", "Without a U, r²SCAN can turn an insulating sulfide or selenide with moments into a metal, as r²SCAN did GaV₄S₈ in our tests, though most such metals had no gap in HSE06 either.", "r²SCAN can give a metal moments that are too large, or that the real one lacks, and can choose the wrong order."], "caution": "Some of these results are doubtful; see the notes after them.", "values": {"formation_energy_eV_per_atom": -0.554, "energy_above_hull_meV_per_atom": 81, "cohesive_energy_eV_per_atom": 3.5, "band_gap_eV": 0.0, "states_at_fermi_level_per_eV_per_atom": 0.32, "unenhanced_sommerfeld_coefficient_mJ_per_K2_per_mol_of_atoms": 0.75, "density_g_per_cm3": 5.73, "volume_Å3_per_atom": 23.81, "magnetic_order": "antiferromagnetic", "kind_of_order_is_decided_in_this_method": false, "net_moment_μB_per_formula_unit": 0.0, "formation_energy_with_spin_orbit_eV_per_atom": -0.552, "band_gap_with_spin_orbit_eV": 0.0, "states_at_fermi_level_with_spin_orbit_per_eV_per_atom": 0.29, "dimensions_of_bonding": 3, "is_polar": false, "nearest_neighbours_Å": {"Cr–Se": 2.5, "Sn–Se": 2.91}, "neighbours": {"Cr": "6 Se at 2.50 Å [CrSe₆ octahedron]", "Sn": "2 Se at 2.91 Å (180° apart) and 6 Sn at 3.56 Å", "Se": "3 Cr at 2.50 Å and 1 Sn at 2.91 Å"}, "shortest_distances_of_other_pairs_Å": {"Cr–Cr": 3.56}, "lowest_mixture_of_other_formulas": [{"formula": "Cr2Se3", "space_group": "R-3", "share_of_atoms": 0.625, "formation_energy_eV_per_atom": -0.834, "structure_is_from": "the Materials Project"}, {"formula": "SnSe", "space_group": "Pnma", "share_of_atoms": 0.25, "formation_energy_eV_per_atom": -0.455, "structure_is_from": "the Materials Project"}, {"formula": "Sn", "share_of_atoms": 0.125}], "energy_above_that_mixture_meV_per_atom": 81}, "structure": {"cell": {"a": 3.562, "c": 26}, "sites": [["Cr", "3a", 0, 0, 0], ["Sn", "3b", 0, 0, 0.5], ["Se", "6c", 0, 0, 0.388]], "relaxed_in": "r²SCAN", "before_relaxation": {"source": "a calculated one from the Alexandria database", "space_group": "R-3m", "cell": {"a": 3.578, "c": 26.216}, "sites": [["Cr", "3a", 0, 0, 0], ["Sn", "3b", 0, 0, 0.5], ["Se", "6c", 0, 0, 0.3873]]}}, "notes_on_the_results": {"notes": ["Through its 6 Se, Cr shares edges with 6 Cr. That count leaves out Sn.", "The magnetic order is undecided, since the lowest states are too close to rank with confidence.", "In its magnetic order, a distortion strains the crystal by up to 1.3% and shifts atoms by up to 0.04 Å, which is averaged out in the structure that is given."]}, "run_times": {"relaxation_and_ground_state": ["The learned potential PET-OMat, first guess at the structure, which DFT may not use (4 atoms): 14 s on 4 vCPUs (AMD EPYC).", "r²SCAN single point, 8 runs: from 6 s (4 atoms, 100 k-points, spin-polarised) to 21 s (4 atoms, 1,600 k-points, spin-polarised, light settings) on 4 vCPUs (AMD EPYC), summing to 1.7 min.", "r²SCAN single point, 9 runs (spin-polarised): from 10 s (16 atoms, 196 k-points, light settings) to 93 s (16 atoms, 800 k-points) on 16 vCPUs (AMD EPYC), summing to 4.4 min.", "r²SCAN relaxation, 5 runs (spin-polarised): from 8 s (4 atoms, 512 k-points, 5 steps) to 2.5 min (16 atoms, 800 k-points, 6 steps) on 16 vCPUs (AMD EPYC), summing to 4.3 min.", "r²SCAN single point with band energies (16 atoms, 800 k-points, bands at 177 k-points, spin-polarised): 2.1 min on 16 vCPUs (AMD EPYC).", "r²SCAN single point with density of states (16 atoms, 60 k-points, 480-point k-mesh for the density of states, spin-polarised): 39 s on 16 vCPUs (AMD EPYC).", "r²SCAN+SOC single point with density of states (16 atoms, 60 k-points, 480-point k-mesh for the density of states): 2.1 min on 16 vCPUs (AMD EPYC).", "Together these used 3.8 vCPU-hours."]}}